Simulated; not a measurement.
{"formula": "Sc4CoGe8", "space_group": "Pmm2", "property": "Bader charges", "method": {"name": "r²SCAN, with Bader's analysis of the density", "program": "our DFT code", "known_error": "In our tests on over 100 crystals, our DFT code's and VASP's mean charges of an element differed by 0.01 e in the median, and by about 0.3 e at most, in perchlorates, where our DFT code's match a calculation with all the electrons."}, "notes": ["Sites are numbered by element in the order of the structure's list, and are given only where an element's atoms differ by 0.05 e or more.", "A Bader charge is not an oxidation state: in a salt it's usually smaller, and in an alloy it also counts how the atoms share the space.", "Our own script averages the atoms' charges, and gives any maximum of the density on a bond between two like atoms of a non-metal or metalloid to those atoms.", "Electrons between the atoms, as in an electride, count as an atom's unless the density has a maximum there.", "The remaining notes are on the crystal's structure and ground state.", "r²SCAN puts the magnetic metals Cr, Fe and Co too low in energy beside many of their compounds, so one that has been made can seem unstable, most of all where that element is among its competing phases."], "values": {"mean_charges_e": {"Sc": 1.53, "Co": -0.63, "Ge": -0.69}, "charges_of_unlike_sites_e": {"Sc1": 1.51, "Sc2": 1.5, "Sc3": 1.51, "Sc4": 1.6, "Ge1": -0.56, "Ge2": -0.95, "Ge3": -0.9, "Ge4": -0.39, "Ge5": -0.84, "Ge6": -0.35, "Ge7": -0.91, "Ge8": -0.58}, "mean_basin_volumes_Å3": {"Sc": 11.4, "Co": 13.9, "Ge": 21.4}}, "structure": {"cell": {"a": 3.853, "b": 3.924, "c": 15.252}, "sites": [["Sc", "1a", 0, 0, 0], ["Sc", "1b", 0, 0.5, 0.4931], ["Sc", "1c", 0.5, 0, 0.2043], ["Sc", "1d", 0.5, 0.5, 0.7043], ["Co", "1a", 0, 0, 0.7886], ["Ge", "1a", 0, 0, 0.3495], ["Ge", "1a", 0, 0, 0.642], ["Ge", "1b", 0, 0.5, 0.1592], ["Ge", "1b", 0, 0.5, 0.8638], ["Ge", "1c", 0.5, 0, 0.5349], ["Ge", "1c", 0.5, 0, 0.8654], ["Ge", "1d", 0.5, 0.5, 0.0488], ["Ge", "1d", 0.5, 0.5, 0.3468]], "relaxed_in": "r²SCAN", "starting_structure": "a calculated one from the Alexandria database"}, "ground_state": {"method": "r²SCAN", "program": "our DFT code", "energy_above_hull_meV_per_atom": 39, "magnetic_order": "none"}, "run_times": {"this_property": ["Our DFT code, r²SCAN single point with Bader charges (13 atoms, 392 k-points): 36 s on 16 vCPUs (AMD EPYC)."]}}